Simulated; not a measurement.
{"formula": "BaSrAsI", "space_group": "R3m", "property": "relaxed structure and formation energy", "method": {"name": "r²SCAN+rVV10", "program": "dft"}, "notes": ["A learned potential took the relaxation's first steps, and DFT finished it. No distortion of lower symmetry was looked for, except any that an order of spins or orbitals brings, so the crystal may be unstable against one.", "The values with spin–orbit coupling rest on a further run, with no atom moved. All the others leave it out.", "The hull is built from a list of measured and predicted phases of these elements, in the same method. Most of those were relaxed by a learned potential and then loosely by DFT, which in a few left the potential's cell as it was.", "Our list of phases has no other structure of this formula, so none was compared.", "The gap in r²SCAN+rVV10 is typically 20 to 30% too narrow, by our tests."], "values": {"formation_energy_eV_per_atom": -1.726, "energy_above_hull_meV_per_atom": 5, "cohesive_energy_eV_per_atom": 3.9, "band_gap_eV": 1.58, "gap_is_direct": false, "least_direct_gap_eV": 1.61, "density_g_per_cm3": 4.63, "volume_Å3_per_atom": 38.25, "magnetic_order": "none", "formation_energy_with_spin_orbit_eV_per_atom": -1.72, "band_gap_with_spin_orbit_eV": 1.5, "least_direct_gap_with_spin_orbit_eV": 1.59, "dimensions_of_bonding": 3, "is_polar": true, "nearest_neighbours_Å": {"Sr–As": 3.11, "Ba–As": 3.21, "Sr–I": 3.54}, "neighbours": {"Ba": "3 As at 3.21 Å and 3 I at 3.68 Å [BaAs₃I₃ octahedron, angles 79 to 94°]", "Sr": "3 As at 3.11 Å and 3 I at 3.54 Å [SrAs₃I₃ octahedron, angles 83 to 98°]", "As": "3 Sr at 3.11 Å and 3 Ba at 3.21 Å", "I": "3 Sr at 3.54 Å and 3 Ba at 3.68 Å"}, "lowest_mixture_of_other_formulas": [{"formula": "Ba2AsI", "space_group": "R-3m", "share_of_atoms": 0.5, "formation_energy_eV_per_atom": -1.756, "structure_is_by_analogy": true}, {"formula": "Sr2AsI", "space_group": "R-3m", "share_of_atoms": 0.5, "formation_energy_eV_per_atom": -1.707, "structure_is_by_analogy": true}], "energy_above_that_mixture_meV_per_atom": 5}, "structure": {"cell": {"a": 4.695, "c": 24.042}, "sites": [["Ba", "3a", 0, 0, 0], ["Sr", "3a", 0, 0, 0.4684], ["As", "3a", 0, 0, 0.7383], ["I", "3a", 0, 0, 0.2295]], "relaxed_in": "r²SCAN+rVV10", "before_relaxation": {"source": "a calculated one from the Open Quantum Materials Database", "space_group": "R3m", "cell": {"a": 4.736, "c": 24.488}, "sites": [["Ba", "3a", 0, 0, 0], ["Sr", "3a", 0, 0, 0.4676], ["As", "3a", 0, 0, 0.7379], ["I", "3a", 0, 0, 0.2292]]}}, "notes_on_the_results": {"notes": ["Through its 3 As and 3 I, Ba shares edges with 6 Ba and 6 Sr, and corners with 6 Sr. Through its 3 As and 3 I, Sr shares edges with 6 Ba and 6 Sr, and corners with 6 Ba.", "The formation energy is relative to bcc Ba, fcc Sr (ferromagnetic in r²SCAN+rVV10, unlike the real metal; the moments lower that metal by about 8 meV per Sr atom), grey As and solid I₂.", "No moments survive from a start with parallel spins.", "The band gap is indirect, from Γ to the zone-boundary point k = (0, 0.5, 1). The least direct gap lies at the zone-boundary point k = (0, 0.5, 1). Here k is in the reciprocal axes of the conventional cell."], "on_the_method": {"known_error": "On compounds with a large volume per atom in our tests, it missed measured formation enthalpies by 0.06 eV per atom and volumes by 1.7% on average. Its competing phases and elements may have used any of our builds. Put on one zero, their energies agreed within 0.13 meV per atom in nine of ten, but about one magnetic run in fifty ended in another state."}}, "run_times": {"relaxation_and_ground_state": ["The learned potential PET-MAD, first guess at the structure, which DFT may not use (4 atoms): 13 s on 4 vCPUs (Intel Xeon).", "r²SCAN+rVV10 single point, 2 runs (4 atoms): 4 s (49 k-points) and 5 s (64 k-points, spin-polarised) on 4 vCPUs (AMD EPYC).", "r²SCAN+rVV10 relaxation, 2 runs (4 atoms): 8 s (256 k-points, 2 steps) and 16 s (64 k-points, 6 steps) on 4 vCPUs.", "r²SCAN+rVV10 single point with band energies, 2 runs (4 atoms, 64 k-points): 6 s (bands at 21 k-points) and 8 s (bands at 48 k-points) on 4 vCPUs (AMD EPYC).", "r²SCAN+rVV10+SOC single point with band energies (4 atoms, 49 k-points, bands at 8 k-points): 8 s on 4 vCPUs (AMD EPYC).", "Together these used 4.5 vCPU-minutes."]}}